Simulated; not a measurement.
{"formula": "PdSe2O5", "space_group": "C2/c", "property": "point defect", "of": {"defect": "C on O's site", "site": ["O", "8f", 0.1292, 0.2314, 0.5076]}, "method": {"name": "r²SCAN+rVV10 supercell at one k-point, searched from several starting structures in PBEsol, corrected for its size, and set against HSE06's band edges", "program": "VASP 6.6.1, with our DFT code for the band edges and the permittivity, and pydefect 0.10.1 for the correction", "known_error": "Twenty-four acceptors' levels were 0.26 eV from measured ones on average, and mostly too deep; formation energies were 0.5 eV off for Schottky and Frenkel pairs, nearly all in halides, and a like calculation of neutral oxygen vacancies was 0.8 eV off."}, "notes": ["Only the nearest neighbours are listed, so longer bonds may be left out. In such a compound of Pd, HSE06's gap may be too wide as well as too narrow, and the levels' depths err with it. The edges' error also passes into the formation energies of charged states, and of those with a shallow or localised carrier.", "The remaining notes are on the crystal's structure and ground state.", "In our tests on compounds of Rh, Ir, Pd, Pt or Au with oxygen or a halogen, the gap in r²SCAN+rVV10 was typically 30 to 50% narrower than HSE06's, which may itself be too wide."], "caution": "Some of these results are doubtful; see the notes after them.", "values": {"host_band_gap_eV": 2.85, "stable_charges": [0], "further_charges_may_be_stable": true, "transition_levels": [], "formation_energy_with_fermi_level_at_valence_band_top_eV": {"0": 4.3, "-2": 10.73}, "formation_energy_with_fermi_level_in_mid_gap_eV": 4.3, "growth_for_these_energies": {"chemical_potentials_from_elements_at_0_K_eV": {"C": -2.27, "O": -0.94}, "in_equilibrium_with": ["solid SeO₂ from the Materials Project", "solid CO₂ from the Materials Project", "solid PdSe from the Materials Project"]}}, "structure": {"cell": {"a": 12.172, "b": 5.598, "c": 7.065, "beta": 107.59}, "sites": [["Pd", "4a", 0, 0, 0], ["Se", "8f", 0.1397, 0.4115, 0.3208], ["O", "4e", 0, 0.5509, 0.25], ["O", "8f", 0.1296, 0.2299, 0.1266], ["O", "8f", 0.1292, 0.2314, 0.5076]], "relaxed_in": "r²SCAN+rVV10", "starting_structure": "a measured one from the Crystallography Open Database"}, "ground_state": {"method": "r²SCAN+rVV10", "program": "our DFT code", "energy_above_hull_meV_per_atom": 0, "magnetic_order": "none"}, "notes_on_the_results": {"notes": ["Charges from 0 to −2 were calculated, in a supercell of 80 atoms whose images lie 10.4 Å apart. There, at one mean-value k-point, away from Γ, VASP relaxed twelve defect structures with PBEsol, and then, with r²SCAN+rVV10, the best at each charge that the defect held. A relaxation stops, often at its first step in the second functional, once it is predicted to gain under 4 meV more in the first or 8 meV in the second, and that gain is counted. One that runs out of steps may have up to 50 meV left. The size correction (after Kumagai and Oba) uses a static permittivity of 5.7 to 8.3 by axis. Of three sites it is on the one that is lowest at a charge of −2, by 0.94 and 1.38 eV in PBEsol. Its other charges were started only there, and on another site its levels may differ.", "Aligned by the mean electrostatic potential, HSE06's valence-band top lies 0.97 eV below r²SCAN+rVV10's, and its conduction-band bottom 0.70 eV above r²SCAN+rVV10's, whose gap is 1.19 eV with the supercell's settings. Unless it is said below, a deep level stays put while those edges move, so its depth changes by that edge's shift.", "The defect is neutral at every Fermi level, with no level in the gap. No negative state was found to be stable in the gap (though the crossing (0/−2) lies only 0.36 eV inside the conduction band).", "At a charge of 0, it has 1 O at 1.20 Å and 1 Pd at 1.90 Å, where O had 1 Se at 1.70 Å and 1 Pd at 2.03 Å (of which 1 Se is now 2.19 Å away), and lies 1.0 Å off the site, and one O atom has moved 2.0 Å off its site.", "At a charge of −2 it or the atoms near it can rearrange, but the best such structure that was found misses being stable by 0.72 eV where it comes nearest: it has 2 Se at 1.83 to 1.94 Å and 1 Pd at 1.98 Å, where O had 1 Se at 1.70 Å and 1 Pd at 2.03 Å, and lies 0.3 Å off the site.", "By these energies the crystal can't form from O₂ at 1000 K and 1 bar (−1.10 eV for O), so the growth that needs the least of that gas is taken, whether or not it is the best.", "No run was made at a positive charge, since the search stops where PBEsol shows no level of the defect's own for more holes, so such a state isn't ruled out.", "With the Fermi level at the valence-band top, the formation energy is 8.29 eV at a charge of −1. By these runs that charge is never stable, and in a larger cell the defect may not keep it."]}, "run_times": {"this_property": ["Our DFT code, r²SCAN single point, 2 runs (16 atoms): 14 s (48 k-points) and 14 s (200 k-points) on 4 vCPUs.", "Our DFT code, r²SCAN single point with band energies (16 atoms, 48 k-points, bands at 88 k-points): 10 s on 16 vCPUs (AMD EPYC).", "Our DFT code, r²SCAN single point with band energies, 2 runs (16 atoms): 13 s (48 k-points, bands at 26 k-points) and 14 s (108 k-points, bands at 4 k-points) on 4 vCPUs.", "Our DFT code, HSE06 single point with band energies (16 atoms, 75 k-points, bands at 2 k-points): 1.8 min on 16 vCPUs (AMD EPYC).", "Our DFT code, r²SCAN DFPT Γ-point phonons, permittivity and Born charges with their ground state (16 atoms, 120 k-points, further k-points of its own for the field's response): 1.9 min on 16 vCPUs (AMD EPYC).", "pydefect, finite-size charge corrections, 11 runs: 2 to 3 s each on 4 vCPUs (AMD EPYC), summing to 31 s.", "Its runs, timed or not, include those on the perfect crystal, and any on an element, but not those behind its hull of competing phases."]}}